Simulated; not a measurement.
{"formula": "Na3Sn2ClF6", "space_group": "R-3c", "property": "a U for most anions' p and metals' d shells, and the gap", "method": {"name": "ACBN0, starting from the crystal as relaxed in r²SCAN", "program": "Octopus 16.4; Quantum ESPRESSO 7.5", "run_in": "PBEsol+U by ACBN0", "as_run": ["Octopus calculated a U, less its J, for each shell below, from its own orbitals and occupations by ACBN0, self-consistently in PBEsol, without spin or spin–orbit coupling and with no atom moved."], "by_quantity": ["band gap: PBEsol with ACBN0's U's"], "in_general": "ACBN0 gives most anions' p shells and most metals' filled or filling d shells a U, from their Hartree–Fock energy, self-consistently in PBEsol without spin–orbit coupling. Its orbitals aren't orthogonalised, which can change gaps by 1 eV. A magnet starts from its ground state's order, and its orbitals' states aren't searched. On 67 crystals, four magnetic, our tests missed measured gaps by 0.5 eV on average, and by up to 2.4. Octopus calculates the U's and the bands, and Quantum ESPRESSO checks the gap with the same U's. Our own scripts read the gaps from them."}, "notes": ["Octopus calculated a U, less its J, for each shell below, from its own orbitals and occupations by ACBN0, self-consistently in PBEsol, without spin or spin–orbit coupling and with no atom moved.", "The band edges were sought on the k-mesh, and at the ground state's own edges and nearest valleys."], "values": {"band_gap_by_ACBN0_in_eV": 3.91, "mean_U_of_the_most_electronegative_anion's_p_shell_by_ACBN0_in_eV": 11.6}, "structure": {"cell": {"a": 5.722, "c": 42.993}, "sites": [["Na", "6b", 0, 0, 0], ["Na", "12c", 0, 0, 0.1844], ["Sn", "12c", 0, 0, 0.1081], ["Cl", "6a", 0, 0, 0.25], ["F", "36f", 0.0434, 0.418, 0.3069]], "relaxed_in": "r²SCAN", "starting_structure": "a calculated one from the Materials Cloud three-dimensional crystals database, as copied in the data set Massive Atomic Diversity"}, "notes_on_the_results": {"notes": ["Hubbard U: Sn 4d 16.69, Cl 3p 4.23 and F 2p 11.60 eV. No other shell gets one. A state counts towards a U by its share on that shell, so the U is smaller, often by half, where the shell's band mixes with another.", "Band gap: those U's give 3.91 eV (Quantum ESPRESSO, which checks it, gives 3.91 eV). It is indirect, and the least direct one is 4.16 eV. In plain PBEsol, on the same structure, the gap is 3.15 eV."]}, "run_times": {"this_calculation": ["Octopus, PBEsol ACBN0 self-consistent DFT+U ground state with a second run without U (24 atoms, 32 k-points, 34×88×34 real-space grid): 2.1 h on 32 vCPUs (Intel Xeon)."]}}